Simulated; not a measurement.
{"formula": "Ba3InAlSi2", "space_group": "Imm2", "property": "orbital make-up of the electronic states", "method": {"name": "r²SCAN, with Löwdin's projections of the states", "program": "our DFT code", "known_error": "In our tests on 61 crystals, our DFT code and VASP agreed within 0.05 eV on a centre and 1 point on a share nine times in ten, but another choice of orbitals often changes a share by 10 to 60% of itself, and typically moves a centre by 0.1 eV, or by 0.3 for an early metal's d and 0.7 for a metal's p."}, "notes": ["Our DFT code projects the states on free atoms' orbitals, made orthogonal by Löwdin's method, and our own script averages over energy, so counts and shares are approximate.", "A shell's centre is the mean energy of the middle 80% of its filled states, over all its element's atoms, and its marks are the means around their 10% and 90% points. Its count includes its share of the bonds, so a formally empty shell has one too.", "Energies are from the Fermi level, and states are counted down to −17 eV. A shell may have gaps between its marks, so its centre is a mean and needn't be a level. Weight in a distant band can pull a mark far out, and the centre too.", "Densities of states are of both spins, and are converged to about 5%, except beside narrow peaks and in dips. Those at the Fermi level are averaged over about 0.1 eV, so beside a steep edge they take in its tail.", "The rest of the states lies in shells that aren't named, such as most elements' outer s, or in no orbital, as between the atoms. Most metals' empty p shells aren't projected on, so their neighbours' counts and shares take in part of that weight.", "The empty d shell of Ba is projected on for the shares, and not for the counts.", "The d shell of Ba is wide enough to take in part of the neighbours' states, so its weight at the Fermi level can be too high.", "These states are calculated without spin–orbit coupling, which would split Ba 5p and In 5p."], "values": {"filled_shells": {"Ba 5p": {"electrons_per_atom": 6.0, "centre_eV": -13.96, "lower_mark_eV": -14.3, "upper_mark_eV": -13.6}, "In 5s": {"electrons_per_atom": 1.2, "centre_eV": -5.87, "lower_mark_eV": -8.2, "upper_mark_eV": -2.9}, "In 5p": {"electrons_per_atom": 2.6, "centre_eV": -2.42, "lower_mark_eV": -8.2, "upper_mark_eV": -0.4}, "Al 3p": {"electrons_per_atom": 2.5, "centre_eV": -2.58, "lower_mark_eV": -8.4, "upper_mark_eV": -0.4}, "Si 3p": {"electrons_per_atom": 3.7, "centre_eV": -1.73, "lower_mark_eV": -4.4, "upper_mark_eV": -0.7}}, "states_at_the_fermi_level_per_eV_per_atom": 0.39, "mean_states_per_eV_per_atom_in_ranges_from_the_fermi_level": {"−1.5 to 0 eV": 0.65, "−0.3 to 0 eV": 0.46, "0 to 0.3 eV": 0.33, "0 to 1.5 eV": 0.56}, "shares_at_the_fermi_level_percent": {"Ba 5d": 61, "Si 3p": 12, "In 5p": 10, "Al 3p": 9, "In 5s": 1, "the rest": 7}, "states_at_the_fermi_level_per_eV_per_atom_of_its_element": {"Ba 5d": 0.55, "In 5s": 0.033, "In 5p": 0.27, "Al 3p": 0.26, "Si 3p": 0.17}}, "structure": {"cell": {"a": 4.387, "b": 5.163, "c": 20.283}, "sites": [["Ba", "2a", 0, 0, 0], ["Ba", "2a", 0, 0, 0.3703], ["Ba", "2b", 0, 0.5, 0.6828], ["In", "2b", 0, 0.5, 0.2485], ["Al", "2b", 0, 0.5, 0.116], ["Si", "2a", 0, 0, 0.5507], ["Si", "2a", 0, 0, 0.8242]], "relaxed_in": "r²SCAN", "starting_structure": "a calculated one from the Open Quantum Materials Database"}, "ground_state": {"method": "r²SCAN", "program": "our DFT code", "energy_above_hull_meV_per_atom": 31, "magnetic_order": "none"}, "notes_on_the_results": {"notes": ["Within 1.5 eV of the Fermi level the density of states, per eV and atom and averaged over about 0.1 eV, is highest (0.97) at −1.20 eV. It stays above half of that from −2.18 to −0.63 eV, which reaches beyond those 1.5 eV. Within 1.5 eV of the Fermi level it is lowest (0.30) at +0.20 eV."]}, "run_times": {"this_property": ["Our DFT code, r²SCAN single point with density of states, 2 runs (7 atoms, 8×8×8 k-mesh, 15×15×15 k-mesh for the density of states): 47 to 63 s each on 16 vCPUs (AMD EPYC).", "Of these, the runs added for the analysis of the shells (methods run: r²SCAN) used 13 vCPU-minutes.", "Of these, the runs added for the analysis of the Fermi level (methods run: r²SCAN) used 17 vCPU-minutes.", "A calculation may also rest on runs that weren't added for it."]}}